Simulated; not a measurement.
{"formula": "CaSc2Ni9", "space_group": "R-3m", "property": "magnetic moments under pressure", "method": {"name": "r²SCAN, from cells of slightly less and more volume with the shape and atoms relaxed, at 0 K", "program": "dft", "known_error": "In our tests of r²SCAN on three strongly magnetic metals, the net moment's fall with pressure was within 12% of the measured one in two of them, but three times too small in YFe₂, and in 29 crystals whose d ln m/d ln V was 1 or more, another meta-GGA found no magnetic order in half, and typically differed by a factor of two in the rest."}, "caution": "The crystal's structure or ground state is in some doubt; see the notes after the results.", "structure": {"cell": {"a": 4.847, "c": 23.497}, "sites": [["Ca", "3a", 0, 0, 0], ["Sc", "6c", 0, 0, 0.1403], ["Ni", "3b", 0, 0, 0.5], ["Ni", "6c", 0, 0, 0.3332], ["Ni", "18h", 0.165, 0.835, 0.249]], "relaxed_in": "r²SCAN", "starting_structure": "a calculated one from the Open Quantum Materials Database"}, "values": {"log_moment_slope_with_log_volume": 1.82, "hydrostatic_bulk_modulus_GPa": 151}, "ground_state": {"method": "r²SCAN", "program": "dft", "energy_above_hull_meV_per_atom": 0, "magnetic_order": "ferromagnetic"}, "notes_on_the_results": {"notes": ["With 2% less and more volume (steps of 0.02 in ln V), and the shape and atoms relaxed, in the same magnetic order, the pressure changes by +3.15 and −2.88 GPa, which is a bulk modulus of 151 GPa. Each 1% of volume changes a by 0.35% and c by 0.31%.", "The integral of the spin density's size, which is 0.34 μB per atom, changes by −3.64% when squeezed and by +3.62% when stretched, so d ln m/d ln V is 1.82. The net moment changes by −0.060 and +0.056 μB per formula unit.", "The remaining notes are on the crystal's structure and ground state.", "DFT often gives a metal weak moments that the real one lacks, so this one's may not be real."]}, "run_times": {"this_property": ["r²SCAN relaxation in a fixed cell, 5 runs (12 atoms, 500 k-points, spin-polarised): from 17 s (1 step) to 30 s (3 steps) on 16 vCPUs (AMD EPYC), summing to 2.0 min."]}}